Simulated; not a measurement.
{"formula": "MnPd7Ge2", "space_group": "I4/mmm", "property": "plasma frequency and Fermi velocity", "method": {"name": "r²SCAN", "program": "The DFT code and BoltzTraP2 26.3.1", "known_error": "In our tests on 28 metals, its plasma frequencies missed the measured ones by 13% in the median and were mostly too high, most of all in the magnets Fe and FeSn, at 1.7 and 2.6 times the measured."}, "notes": ["BoltzTraP2 interpolated the bands from 1143 irreducible k-points. The sums over the Fermi surface are at 300 K, without spin–orbit coupling. The plasma frequency is Drude's, unscreened. All electrons are taken to have one mean free path λ, which isn't calculated. Correlations that make electrons heavier are left out.", "These are the figures of the magnetic order that is given, and can change much with that order.", "The remaining notes are on the crystal's structure and ground state.", "r²SCAN can give a metal moments that are too large, or that the real one lacks, and can choose the wrong order."], "structure": {"cell": {"a": 4.004, "c": 19.688}, "sites": [["Mn", "2a", 0, 0, 0], ["Pd", "2b", 0, 0, 0.5], ["Pd", "4d", 0, 0.5, 0.25], ["Pd", "8g", 0, 0.5, 0.0986], ["Ge", "4e", 0, 0, 0.3282]], "relaxed_in": "r²SCAN", "starting_structure": "a calculated one from the Alexandria database"}, "values": {"plasma_frequency_eV": 3.84, "rms_fermi_velocity_1e5_m_per_s": 5.54, "resistivity_times_mean_free_path_1e-16_ohm_m2": 20.7, "lowest_plasma_frequency_eV": 3.01, "highest_plasma_frequency_eV": 4.19, "resistivity_times_mean_free_path_along_best_axis_1e-16_ohm_m2": 18.0, "resistivity_times_mean_free_path_along_worst_axis_1e-16_ohm_m2": 29.3}, "ground_state": {"method": "r²SCAN", "program": "dft", "energy_above_hull_meV_per_atom": 15, "magnetic_order": "antiferromagnetic"}, "notes_on_the_results": {"notes": ["The plasma frequency is 4.19 eV in the ab plane and 3.01 along c, with a root mean square of 3.84. On their own k-mesh, these sums have 0.29 states per eV and atom at the Fermi level.", "The resistivity times λ is 18.0 × 10⁻¹⁶ Ω m² in the ab plane and 29.3 along c, with a harmonic mean of 20.7."]}, "run_times": {"this_property": ["r²SCAN single point with band energies, 18 runs (20 atoms, 288 k-points, spin-polarised): from 40 s (bands at 40 k-points) to 2.0 min (bands at 228 k-points) on 16 vCPUs (AMD EPYC), summing to 25 min.", "BoltzTraP2, band interpolation and Boltzmann transport, 5 runs (20 atoms, 22 bands): from 5 s (40 irreducible k-points) to 14 s (1,143 irreducible k-points) on 4 vCPUs (AMD EPYC), summing to 43 s.", "Together these used 6.8 vCPU-hours."]}}